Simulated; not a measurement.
{"formula": "WTe2", "space_group": "Pmn2_1", "property": "optical phonons", "units": {"highest phonon at Γ without LO–TO splitting": "cm⁻¹", "highest phonon at Γ with LO–TO splitting": "cm⁻¹", "TO phonon at Γ": "cm⁻¹", "LO phonon at Γ": "cm⁻¹"}, "notes": ["The starting structure is a calculated one from the Materials Project, with 12 atoms in the primitive cell.", "The ground states with a U are in PBE+U (U = 6.2 eV on W).", "Each ground state has the lowest of a few collinear magnetic orders, which needn't be the real crystal's.", "A method without structure_from relaxed the crystal itself. Its time sums all of its runs on this crystal, with any search of magnetic orders. A method with structure_from starts from that ground state, whose runs its time leaves out, and so does one with relaxed_again_from, which then relaxes the crystal by its own method. Runs on elements and free atoms, which many crystals share, are mostly left out too. Machines differ, so like runs' times can differ severalfold. K-points are counted before symmetry."], "caution": "Some of these results are doubtful; see the notes after them.", "calculated": {"learned potentials": [{"method": "PET-MAD, harmonic, on a structure that the potential relaxed and DFT didn't", "program": "the learned potential PET-MAD", "relaxed_again_from": "r²SCAN+rVV10", "calculation": "harmonic phonons in a learned potential", "notes": ["PET-MAD learned no dispersion forces, so the low modes that move whole layers, chains or molecules are unsure.", "A mode with * that lies below the lowest calculated one may be the interpolation's own error."], "caution": "Some of these results are doubtful; see the notes after them.", "values": {"highest phonon at Γ without LO–TO splitting": 231}, "vCPU_hours": 0.072, "longest_run": "phonopy, phonon spectrum and thermal properties from given force constants (12 atoms): 2 s on 4 vCPUs (AMD EPYC)", "notes_on_the_results": {"notes": ["Stability: there are imaginary modes at 6 of the 10 wavevectors that were calculated.", "With every imaginary mode, which is 1.2% of all, taken as a real one of the same size, the sums over the zone give a mean frequency of 122 cm⁻¹, a zero-point energy of 22.7 meV per atom, and at 298 K an entropy of 42.0 and a heat capacity of 24.1 J/(K·mol of atoms)."]}}, {"method": "PET-OMAD, harmonic, on a structure that the potential relaxed and DFT didn't", "program": "the learned potential PET-OMAD", "relaxed_again_from": "r²SCAN+rVV10", "calculation": "harmonic phonons in a learned potential", "notes": ["PET-OMAD learned no dispersion forces, so the low modes that move whole layers, chains or molecules are unsure."], "values": {"highest phonon at Γ without LO–TO splitting": 231}, "vCPU_hours": 0.062, "longest_run": "phonopy, phonon spectrum and thermal properties from given force constants (12 atoms): 2 s on 4 vCPUs (AMD EPYC)"}, {"method": "PET-OMat, harmonic, on a structure that the potential relaxed and DFT didn't", "program": "the learned potential PET-OMat", "relaxed_again_from": "r²SCAN+rVV10", "calculation": "harmonic phonons in a learned potential", "notes": ["PET-OMat learned no dispersion forces, so the low modes that move whole layers, chains or molecules are unsure."], "values": {"highest phonon at Γ without LO–TO splitting": 228}, "vCPU_hours": 0.06, "longest_run": "phonopy, phonon spectrum and thermal properties from given force constants (12 atoms): 2 s on 4 vCPUs (AMD EPYC)"}], "the local density approximation": [{"method": "LDA", "program": "our DFT code", "structure_from": "LDA", "calculation": "lattice dynamics at Γ", "qualified_as": {"highest phonon at Γ with LO–TO splitting": "the same as without the splitting, since it is a metal in LDA"}, "caution": "Some of these results are doubtful; see the notes after them.", "values": {"highest phonon at Γ without LO–TO splitting": 239, "highest phonon at Γ with LO–TO splitting": 239}, "vCPU_hours": 1.6, "longest_run": "Our DFT code, LDA DFPT Γ-point phonons with their ground state (12 atoms, 288 k-points): 6.1 min on 16 vCPUs (AMD EPYC)"}], "GGAs": [{"method": "AM05", "program": "VASP 6.6.1", "structure_from": "AM05", "calculation": "lattice dynamics at Γ", "qualified_as": {"highest phonon at Γ with LO–TO splitting": "the same as without the splitting, since it is a metal in AM05"}, "caution": "Some of these results are doubtful; see the notes after them.", "values": {"highest phonon at Γ without LO–TO splitting": 245, "highest phonon at Γ with LO–TO splitting": 245}}, {"method": "BLYP", "program": "our DFT code", "structure_from": "BLYP", "calculation": "lattice dynamics at Γ", "caution": "Some of these results are doubtful; see the notes after them.", "values": {"highest phonon at Γ without LO–TO splitting": 220}, "vCPU_hours": 4.2, "longest_run": "Our DFT code, BLYP DFPT Γ-point phonons with their ground state (12 atoms, 132 k-points, cell with vacuum): 16 min on 16 vCPUs (Intel Xeon)"}, {"method": "PBE", "program": "our DFT code", "structure_from": "PBE", "calculation": "lattice dynamics at Γ", "qualified_as": {"highest phonon at Γ with LO–TO splitting": "the same as without the splitting, since it is a metal in PBE"}, "caution": "Some of these results are doubtful; see the notes after them.", "values": {"highest phonon at Γ without LO–TO splitting": 234, "highest phonon at Γ with LO–TO splitting": 234}, "vCPU_hours": 2.0, "longest_run": "Our DFT code, PBE DFPT Γ-point phonons with their ground state (12 atoms, 294 k-points): 7.5 min on 16 vCPUs (AMD EPYC)", "notes_on_the_results": {"notes": ["Its relaxed structure has space group Pnma."]}}, {"method": "PBEsol", "program": "our DFT code", "structure_from": "PBEsol", "calculation": "lattice dynamics at Γ", "qualified_as": {"highest phonon at Γ with LO–TO splitting": "the same as without the splitting, since it is a metal in PBEsol"}, "caution": "Some of these results are doubtful; see the notes after them.", "values": {"highest phonon at Γ without LO–TO splitting": 237, "highest phonon at Γ with LO–TO splitting": 237}, "vCPU_hours": 2.3, "longest_run": "Our DFT code, PBEsol DFPT Γ-point phonons with their ground state (12 atoms, 294 k-points): 8.6 min on 16 vCPUs (AMD EPYC)"}, {"method": "PBEsol, harmonic, on the crystal relaxed again in that", "program": "our DFT code", "relaxed_again_from": "r²SCAN+rVV10", "calculation": "harmonic phonons", "values": {"highest phonon at Γ without LO–TO splitting": 237}, "vCPU_hours": 25, "longest_run": "Our DFT code, PBEsol single point (24 atoms, 384 k-points): 3.4 min on 16 vCPUs (Intel Xeon)", "notes_on_the_results": {"notes": ["The crystal was first relaxed again in that method, from 26.34 to 25.68 Å³ per atom. That method has no dispersion forces, so the low modes that move whole layers, chains or molecules are unsure."]}}, {"method": "revPBE", "program": "our DFT code", "structure_from": "revPBE", "calculation": "lattice dynamics at Γ", "qualified_as": {"highest phonon at Γ with LO–TO splitting": "the same as without the splitting, since it is a metal in revPBE"}, "caution": "Some of these results are doubtful; see the notes after them.", "values": {"highest phonon at Γ without LO–TO splitting": 232, "highest phonon at Γ with LO–TO splitting": 232}, "vCPU_hours": 2.4, "longest_run": "Our DFT code, revPBE DFPT Γ-point phonons with their ground state (12 atoms, 196 k-points): 9.2 min on 16 vCPUs (AMD EPYC)"}, {"method": "RPBE", "program": "our DFT code", "structure_from": "RPBE", "calculation": "lattice dynamics at Γ", "qualified_as": {"highest phonon at Γ with LO–TO splitting": "the same as without the splitting, since it is a metal in RPBE"}, "caution": "Some of these results are doubtful; see the notes after them.", "values": {"highest phonon at Γ without LO–TO splitting": 231, "highest phonon at Γ with LO–TO splitting": 231}, "vCPU_hours": 3.2, "longest_run": "Our DFT code, RPBE DFPT Γ-point phonons with their ground state (12 atoms, 220 k-points): 12 min on 16 vCPUs (AMD EPYC)"}], "GGAs with dispersion forces": [{"method": "BEEF-vdW", "program": "VASP 6.6.1", "structure_from": "BEEF-vdW", "calculation": "lattice dynamics at Γ", "qualified_as": {"highest phonon at Γ with LO–TO splitting": "the same as without the splitting, since it is a metal in BEEF-vdW"}, "caution": "Some of these results are doubtful; see the notes after them.", "values": {"highest phonon at Γ without LO–TO splitting": 230, "highest phonon at Γ with LO–TO splitting": 230}}, {"method": "optB86b-vdW", "program": "VASP 6.6.1", "structure_from": "optB86b-vdW", "calculation": "lattice dynamics at Γ", "qualified_as": {"highest phonon at Γ with LO–TO splitting": "the same as without the splitting, since it is a metal in optB86b-vdW"}, "caution": "Some of these results are doubtful; see the notes after them.", "values": {"highest phonon at Γ without LO–TO splitting": 232, "highest phonon at Γ with LO–TO splitting": 232}}, {"method": "optB88-vdW", "program": "VASP 6.6.1", "structure_from": "optB88-vdW", "calculation": "lattice dynamics at Γ", "qualified_as": {"highest phonon at Γ with LO–TO splitting": "the same as without the splitting, since it is a metal in optB88-vdW"}, "caution": "Some of these results are doubtful; see the notes after them.", "values": {"highest phonon at Γ without LO–TO splitting": 227, "highest phonon at Γ with LO–TO splitting": 227}}, {"method": "PBE+D3", "program": "our DFT code", "structure_from": "PBE+D3", "calculation": "lattice dynamics at Γ", "qualified_as": {"highest phonon at Γ with LO–TO splitting": "the same as without the splitting, since it is a metal in PBE+D3"}, "caution": "Some of these results are doubtful; see the notes after them.", "values": {"highest phonon at Γ without LO–TO splitting": 234, "highest phonon at Γ with LO–TO splitting": 234}, "vCPU_hours": 2.4, "longest_run": "Our DFT code, PBE+D3 DFPT Γ-point phonons with their ground state (12 atoms, 324 k-points): 8.9 min on 16 vCPUs (AMD EPYC)"}, {"method": "rev-vdW-DF2", "program": "VASP 6.6.1", "structure_from": "rev-vdW-DF2", "calculation": "lattice dynamics at Γ", "qualified_as": {"highest phonon at Γ with LO–TO splitting": "the same as without the splitting, since it is a metal in rev-vdW-DF2"}, "caution": "Some of these results are doubtful; see the notes after them.", "values": {"highest phonon at Γ without LO–TO splitting": 231, "highest phonon at Γ with LO–TO splitting": 231}}, {"method": "revPBE+D3", "program": "our DFT code", "structure_from": "revPBE+D3", "calculation": "lattice dynamics at Γ", "qualified_as": {"highest phonon at Γ with LO–TO splitting": "the same as without the splitting, since it is a metal in revPBE+D3"}, "caution": "Some of these results are doubtful; see the notes after them.", "values": {"highest phonon at Γ without LO–TO splitting": 238, "highest phonon at Γ with LO–TO splitting": 238}, "vCPU_hours": 1.8, "longest_run": "Our DFT code, revPBE+D3 DFPT Γ-point phonons with their ground state (12 atoms, 324 k-points): 6.6 min on 16 vCPUs (AMD EPYC)"}, {"method": "rVV10", "program": "VASP 6.6.1", "structure_from": "rVV10", "calculation": "lattice dynamics at Γ", "qualified_as": {"highest phonon at Γ with LO–TO splitting": "the same as without the splitting, since it is a metal in rVV10"}, "caution": "Some of these results are doubtful; see the notes after them.", "values": {"highest phonon at Γ without LO–TO splitting": 222, "highest phonon at Γ with LO–TO splitting": 222}}, {"method": "vdW-DF-cx", "program": "VASP 6.6.1", "structure_from": "vdW-DF-cx", "calculation": "lattice dynamics at Γ", "qualified_as": {"highest phonon at Γ with LO–TO splitting": "the same as without the splitting, since it is a metal in vdW-DF-cx"}, "caution": "Some of these results are doubtful; see the notes after them.", "values": {"highest phonon at Γ without LO–TO splitting": 234, "highest phonon at Γ with LO–TO splitting": 234}}, {"method": "vdW-DF2", "program": "VASP 6.6.1", "structure_from": "vdW-DF2", "calculation": "lattice dynamics at Γ", "qualified_as": {"highest phonon at Γ with LO–TO splitting": "the same as without the splitting, since it is a metal in vdW-DF2"}, "caution": "Some of these results are doubtful; see the notes after them.", "values": {"highest phonon at Γ without LO–TO splitting": 210, "highest phonon at Γ with LO–TO splitting": 210}}, {"method": "vdW-DF3-opt2", "program": "VASP 6.6.1", "structure_from": "vdW-DF3-opt2", "calculation": "lattice dynamics at Γ", "qualified_as": {"highest phonon at Γ with LO–TO splitting": "the same as without the splitting, since it is a metal in vdW-DF3-opt2"}, "caution": "Some of these results are doubtful; see the notes after them.", "values": {"highest phonon at Γ without LO–TO splitting": 231, "highest phonon at Γ with LO–TO splitting": 231}}], "meta-GGAs": [{"method": "LAK", "program": "VASP 6.6.1", "structure_from": "LAK", "calculation": "lattice dynamics at Γ", "qualified_as": {"highest phonon at Γ with LO–TO splitting": "the same as without the splitting, since it is a metal in LAK"}, "caution": "Some of these results are doubtful; see the notes after them.", "values": {"highest phonon at Γ without LO–TO splitting": 235, "highest phonon at Γ with LO–TO splitting": 235}}, {"method": "MS2", "program": "VASP 6.6.1", "structure_from": "MS2", "calculation": "lattice dynamics at Γ", "qualified_as": {"highest phonon at Γ with LO–TO splitting": "the same as without the splitting, since it is a metal in MS2"}, "caution": "Some of these results are doubtful; see the notes after them.", "values": {"highest phonon at Γ without LO–TO splitting": 245, "highest phonon at Γ with LO–TO splitting": 245}}, {"method": "OFR2", "program": "VASP 6.6.1", "structure_from": "OFR2", "calculation": "lattice dynamics at Γ", "qualified_as": {"highest phonon at Γ with LO–TO splitting": "the same as without the splitting, since it is a metal in OFR2"}, "caution": "Some of these results are doubtful; see the notes after them.", "values": {"highest phonon at Γ without LO–TO splitting": 238, "highest phonon at Γ with LO–TO splitting": 238}, "notes_on_the_results": {"notes": ["Its relaxed structure has space group Pnma."]}}, {"method": "revTPSS", "program": "VASP 6.6.1", "structure_from": "revTPSS", "calculation": "lattice dynamics at Γ", "qualified_as": {"highest phonon at Γ with LO–TO splitting": "the same as without the splitting, since it is a metal in revTPSS"}, "caution": "Some of these results are doubtful; see the notes after them.", "values": {"highest phonon at Γ without LO–TO splitting": 240, "highest phonon at Γ with LO–TO splitting": 240}}, {"method": "r²SCAN", "program": "our DFT code", "structure_from": "r²SCAN", "calculation": "lattice dynamics at Γ", "qualified_as": {"highest phonon at Γ with LO–TO splitting": "the same as without the splitting, since it is a metal in r²SCAN"}, "caution": "Some of these results are doubtful; see the notes after them.", "values": {"highest phonon at Γ without LO–TO splitting": 240, "highest phonon at Γ with LO–TO splitting": 240}, "vCPU_hours": 18, "longest_run": "Our DFT code, r²SCAN DFPT Γ-point phonons with their ground state (12 atoms, 294 k-points): 66 min on 16 vCPUs (AMD EPYC)"}, {"method": "r²SCAN+D3", "program": "our DFT code", "structure_from": "r²SCAN+D3", "calculation": "lattice dynamics at Γ", "qualified_as": {"highest phonon at Γ with LO–TO splitting": "the same as without the splitting, since it is a metal in r²SCAN+D3"}, "caution": "Some of these results are doubtful; see the notes after them.", "values": {"highest phonon at Γ without LO–TO splitting": 240, "highest phonon at Γ with LO–TO splitting": 240}, "vCPU_hours": 9.5, "longest_run": "Our DFT code, r²SCAN+D3 DFPT Γ-point phonons with their ground state (12 atoms, 294 k-points): 36 min on 16 vCPUs (AMD EPYC)"}, {"method": "r²SCAN+D4", "program": "our DFT code", "structure_from": "r²SCAN+D4", "calculation": "lattice dynamics at Γ", "qualified_as": {"highest phonon at Γ with LO–TO splitting": "the same as without the splitting, since it is a metal in r²SCAN+D4"}, "caution": "Some of these results are doubtful; see the notes after them.", "values": {"highest phonon at Γ without LO–TO splitting": 240, "highest phonon at Γ with LO–TO splitting": 240}, "vCPU_hours": 2.5, "longest_run": "Our DFT code, r²SCAN+D4 finite-difference Γ-point phonons with their ground state (12 atoms, 294 k-points): 9.2 min on 16 vCPUs (AMD EPYC)"}, {"method": "r²SCAN+rVV10", "program": "our DFT code", "structure_from": "r²SCAN+rVV10", "calculation": "lattice dynamics at Γ", "qualified_as": {"highest phonon at Γ with LO–TO splitting": "the same as without the splitting, since it is a metal in r²SCAN+rVV10"}, "caution": "Some of these results are doubtful; see the notes after them.", "values": {"highest phonon at Γ without LO–TO splitting": 240, "highest phonon at Γ with LO–TO splitting": 240}, "vCPU_hours": 3.8, "longest_run": "Our DFT code, r²SCAN+rVV10 finite-difference Γ-point phonons with their ground state (12 atoms, 294 k-points): 14 min on 16 vCPUs (AMD EPYC)"}, {"method": "r²SCAN+rVV10, harmonic", "program": "our DFT code", "structure_from": "r²SCAN+rVV10", "calculation": "harmonic phonons", "qualified_as": {"highest phonon at Γ with LO–TO splitting": "the same as without the splitting, since it is a metal in r²SCAN+rVV10"}, "values": {"highest phonon at Γ without LO–TO splitting": 240, "highest phonon at Γ with LO–TO splitting": 240}, "vCPU_hours": 48, "longest_run": "Our DFT code, r²SCAN+rVV10 single point (24 atoms, 384 k-points): 4.3 min on 16 vCPUs (Intel Xeon)"}, {"method": "r²SCAN-L", "program": "VASP 6.6.1", "structure_from": "r²SCAN-L", "calculation": "lattice dynamics at Γ", "qualified_as": {"highest phonon at Γ with LO–TO splitting": "the same as without the splitting, since it is a metal in r²SCAN-L"}, "caution": "Some of these results are doubtful; see the notes after them.", "values": {"highest phonon at Γ without LO–TO splitting": 234, "highest phonon at Γ with LO–TO splitting": 234}}, {"method": "SCAN", "program": "VASP 6.6.1", "structure_from": "SCAN", "calculation": "lattice dynamics at Γ", "qualified_as": {"highest phonon at Γ with LO–TO splitting": "the same as without the splitting, since it is a metal in SCAN"}, "caution": "Some of these results are doubtful; see the notes after them.", "values": {"highest phonon at Γ without LO–TO splitting": 242, "highest phonon at Γ with LO–TO splitting": 242}, "notes_on_the_results": {"notes": ["Its relaxed structure has space group Pnma."]}}], "functionals with a Hubbard U": [{"method": "PBE+U", "program": "our DFT code", "structure_from": "PBE+U", "calculation": "lattice dynamics at Γ", "magnetic_order_of_its_ground_state": "ferrimagnetic", "caution": "Some of these results are doubtful; see the notes after them.", "values": {"highest phonon at Γ without LO–TO splitting": 165}, "vCPU_hours": 10, "longest_run": "Our DFT code, PBE+U DFPT Γ-point phonons with their ground state (6 atoms, 484 k-points, spin-polarised): 32 min on 16 vCPUs (Intel Xeon)", "notes_on_the_results": {"notes": ["Its relaxed structure has space group R3m, to within 0.1 Å."]}}, {"method": "PBE+U", "program": "our DFT code", "structure_from": "PBE+U", "calculation": "the dielectric response", "magnetic_order_of_its_ground_state": "ferrimagnetic", "qualified_as": {"TO phonon at Γ": "the highest polar mode's", "LO phonon at Γ": "the highest of several in any direction"}, "caution": "Some of these results are doubtful; see the notes after them.", "values": {"highest phonon at Γ with LO–TO splitting": 165, "TO phonon at Γ": 165, "LO phonon at Γ": 165}, "vCPU_hours": 2.0, "longest_run": "Our DFT code, PBE+U DFPT Γ-point phonons, permittivity and Born charges with their ground state (6 atoms, 120 k-points, 120-point non-uniform k-mesh for the field's response in a reduced basis, spin-polarised): 7.4 min on 16 vCPUs (AMD EPYC)", "notes_on_the_results": {"notes": ["Its relaxed structure has space group R3m, to within 0.1 Å.", "The k-mesh may be coarse for the vibrations. It wasn't refined further, since a small error in their forces would change the static permittivity by under 4%.", "In PBE+U, whose gaps are usually too narrow, the least direct gap is only 0.84 eV, so ε∞, which screens the LO–TO splitting, may be too large."]}}], "hybrid functionals": [{"method": "HSE06", "program": "our DFT code", "structure_from": "HSE06", "calculation": "lattice dynamics at Γ", "qualified_as": {"highest phonon at Γ with LO–TO splitting": "the same as without the splitting, since it is a metal in HSE06"}, "caution": "Some of these results are doubtful; see the notes after them.", "values": {"highest phonon at Γ without LO–TO splitting": 250, "highest phonon at Γ with LO–TO splitting": 250}, "vCPU_hours": 114, "longest_run": "Our DFT code, HSE06 finite-difference Γ-point phonons with their ground state (12 atoms, 256 k-points): 3.6 h on 32 vCPUs (AMD EPYC)"}, {"method": "HSE06+D3", "program": "our DFT code", "structure_from": "HSE06+D3", "calculation": "lattice dynamics at Γ", "qualified_as": {"highest phonon at Γ with LO–TO splitting": "the same as without the splitting, since it is a metal in HSE06+D3"}, "caution": "Some of these results are doubtful; see the notes after them.", "values": {"highest phonon at Γ without LO–TO splitting": 254, "highest phonon at Γ with LO–TO splitting": 254}, "vCPU_hours": 333, "longest_run": "Our DFT code, HSE06+D3 finite-difference Γ-point phonons with their ground state (12 atoms, 320 k-points): 10 h on 32 vCPUs (Intel Xeon)"}]}, "without_a_value": [{"methods": ["lattice dynamics at Γ, on HSEsol in our DFT code"], "why": "It gave no result. It was stopped before it finished. "}, {"methods": ["lattice dynamics at Γ, on PBE0 in our DFT code", "lattice dynamics at Γ, on B3LYP in our DFT code", "lattice dynamics at Γ, on r²SCANh in our DFT code", "lattice dynamics at Γ, on r²SCAN0 in our DFT code"], "why": "It ran, and gave no value of this that we count. Its report says: This tool's values are printed only as calculated, and are too unsure to count as results. It has a soft vibration that may be polar, which may need a finer k-mesh than is used for a cell of this size."}, {"methods": ["the dielectric response, on r²SCAN+rVV10 in our DFT code"], "why": "Our set-up doesn't run it: A permittivity needs an insulator, and this crystal has no gap, or almost none. That goes by its ground state in r²SCAN+rVV10, and not by the real crystal."}, {"methods": ["the dielectric response, on HSE06 in our DFT code"], "why": "Our set-up doesn't run it: A permittivity needs an insulator, and this crystal has no gap, or almost none. That goes by its ground state in HSE06, and not by the real crystal."}, {"methods": ["the dielectric response, on HSE06+D3 in our DFT code"], "why": "Our set-up doesn't run it: A permittivity needs an insulator, and this crystal has no gap, or almost none. That goes by its ground state in HSE06+D3, and not by the real crystal."}, {"methods": ["the dielectric response, on HSEsol in our DFT code"], "why": "Our set-up doesn't run it: A permittivity needs an insulator, and this crystal has no gap, or almost none. That goes by its ground state in HSEsol, and not by the real crystal."}, {"methods": ["the dielectric response, on PBE0 in our DFT code"], "why": "Our set-up doesn't run it: A permittivity needs an insulator, and this crystal has no gap, or almost none. That goes by its ground state in PBE0, and not by the real crystal."}, {"methods": ["the dielectric response, on B3LYP in our DFT code"], "why": "Our set-up doesn't run it: A permittivity needs an insulator, and this crystal has no gap, or almost none. That goes by its ground state in B3LYP, whose gap is unsettled, and not by the real crystal."}, {"methods": ["the dielectric response, on r²SCANh in our DFT code"], "why": "Our set-up doesn't run it: A permittivity needs an insulator, and this crystal has no gap, or almost none. That goes by its ground state in r²SCANh, and not by the real crystal."}, {"methods": ["the dielectric response, on r²SCAN0 in our DFT code"], "why": "Our set-up doesn't run it: A permittivity needs an insulator, and this crystal has no gap, or almost none. That goes by its ground state in r²SCAN0, and not by the real crystal."}, {"methods": ["the dielectric response, on LDA in our DFT code"], "why": "Our set-up doesn't run it: A permittivity needs an insulator, and this crystal has no gap, or almost none. That goes by its ground state in LDA, and not by the real crystal."}, {"methods": ["the dielectric response, on PBEsol in our DFT code"], "why": "Our set-up doesn't run it: A permittivity needs an insulator, and this crystal has no gap, or almost none. That goes by its ground state in PBEsol, and not by the real crystal."}, {"methods": ["the dielectric response, on RPBE in our DFT code"], "why": "Our set-up doesn't run it: A permittivity needs an insulator, and this crystal has no gap, or almost none. That goes by its ground state in RPBE, and not by the real crystal."}, {"methods": ["the dielectric response, on revPBE in our DFT code"], "why": "Our set-up doesn't run it: A permittivity needs an insulator, and this crystal has no gap, or almost none. That goes by its ground state in revPBE, and not by the real crystal."}, {"methods": ["the dielectric response, on BLYP in our DFT code"], "why": "Our set-up doesn't run it: A permittivity needs an insulator, and this crystal has no gap, or almost none. That goes by its ground state in BLYP, and not by the real crystal."}, {"methods": ["the dielectric response, on revPBE+D3 in our DFT code"], "why": "Our set-up doesn't run it: A permittivity needs an insulator, and this crystal has no gap, or almost none. That goes by its ground state in revPBE+D3, and not by the real crystal."}, {"methods": ["the dielectric response, on r²SCAN in our DFT code"], "why": "Our set-up doesn't run it: A permittivity needs an insulator, and this crystal has no gap, or almost none. That goes by its ground state in r²SCAN, and not by the real crystal."}, {"methods": ["the dielectric response, on r²SCAN+D3 in our DFT code"], "why": "Our set-up doesn't run it: A permittivity needs an insulator, and this crystal has no gap, or almost none. That goes by its ground state in r²SCAN+D3, and not by the real crystal."}, {"methods": ["the dielectric response, on r²SCAN+D4 in our DFT code"], "why": "Our set-up doesn't run it: A permittivity needs an insulator, and this crystal has no gap, or almost none. That goes by its ground state in r²SCAN+D4, and not by the real crystal."}, {"methods": ["the dielectric response, on PBE in our DFT code"], "why": "Our set-up doesn't run it: A permittivity needs an insulator, and this crystal has no gap, or almost none. That goes by its ground state in PBE, and not by the real crystal."}, {"methods": ["the dielectric response, on PBE+D3 in our DFT code"], "why": "Our set-up doesn't run it: A permittivity needs an insulator, and this crystal has no gap, or almost none. That goes by its ground state in PBE+D3, and not by the real crystal."}], "notes_on_the_results": {"notes_on_several_methods": [{"methods": ["LDA", "AM05", "BLYP", "PBE", "PBEsol", "revPBE", "RPBE", "BEEF-vdW", "optB86b-vdW", "optB88-vdW", "PBE+D3", "rev-vdW-DF2", "revPBE+D3", "rVV10", "vdW-DF-cx", "vdW-DF2", "vdW-DF3-opt2", "LAK", "MS2", "OFR2", "revTPSS", "r²SCAN", "r²SCAN+D3", "r²SCAN+D4", "r²SCAN+rVV10", "r²SCAN-L", "SCAN", "HSE06", "HSE06+D3"], "note": "The lowest frequency is too near zero to tell whether the crystal would distort, since for such a vibration a real one under 20 cm⁻¹ can't be told from an imaginary one."}, {"methods": ["AM05", "BLYP", "revPBE", "RPBE"], "note": "Its relaxation moved far from the starting structure, so its bonding may differ from the real crystal's."}, {"methods": ["AM05", "BLYP", "revPBE", "RPBE", "PBE+U"], "note": "Its layers, chains or molecules are all but unbound in this functional, so its volume probably depends on where the relaxation stopped."}, {"methods": ["vdW-DF2", "r²SCAN", "HSE06"], "note": "Its relaxed structure has space group Pnma, to within 0.1 Å."}]}}